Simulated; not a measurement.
{"material": "amorphous W₆₅Si₂₉Al₆", "nominal_atomic_percent": {"Al": 6.0, "Si": 29.0, "W": 65.0}, "how_its_cells_were_made": "The learned potential PET-MAD-S 1.6 cooled 6 melts of about 100 atoms (starting temperature 2900 to 3100 K) at 32 to 34 K/ps, with its pressure corrected to DFT's, to 45% of their starting temperature, and then to 300 K in a few ps. VASP, in r²SCAN at one k-point, without spin, then relaxed each glass's atoms and volume at 0 K. So fast a quench leaves more disorder than a real glass has, and the composition may really crystallise or unmix.", "cell": "Number 5 of 5. One cell's values scatter about the glass's.", "atoms_in_the_cell": {"Al": 6, "Si": 29, "W": 65}, "structure": {"method": "A learned potential's quench, relaxed in r²SCAN by VASP.", "cubic_cell_side_angstrom": 11.522, "positions_angstrom": {"Al": [[10.41, 10.31, 4.24], [10.44, 7.35, 4.75], [5.82, 6.99, 5.0], [8.22, 11.15, 2.46], [2.44, 11.01, 6.48], [1.93, 2.26, 7.98]], "Si": [[11.38, 5.47, 8.71], [2.97, 10.55, 9.84], [6.23, 8.02, 7.56], [8.42, 5.97, 5.66], [4.54, 7.86, 3.04], [9.76, 3.94, 10.45], [0.86, 10.09, 2.4], [9.1, 2.3, 0.55], [4.97, 6.09, 9.29], [6.88, 4.82, 3.53], [5.63, 2.13, 6.07], [8.12, 5.85, 0.48], [11.51, 2.85, 2.98], [3.29, 1.12, 2.94], [2.95, 2.62, 10.39], [1.45, 6.24, 10.94], [0.68, 10.47, 8.61], [6.81, 3.08, 7.91], [8.66, 8.65, 3.3], [10.09, 9.58, 1.26], [5.81, 8.73, 10.04], [0.81, 7.57, 2.95], [6.37, 10.08, 6.17], [0.6, 5.17, 4.25], [4.26, 0.9, 7.62], [2.55, 8.7, 7.72], [8.9, 11.04, 6.36], [11.14, 1.49, 10.61], [2.66, 9.64, 0.54]], "W": [[4.42, 5.34, 2.67], [2.1, 4.54, 6.29], [2.74, 6.49, 4.31], [9.14, 2.05, 6.92], [4.59, 11.47, 4.99], [9.59, 7.09, 7.77], [7.95, 8.64, 0.22], [6.93, 0.46, 7.83], [10.28, 4.37, 1.31], [0.49, 8.19, 0.56], [9.94, 0.08, 8.74], [4.68, 9.99, 8.09], [5.38, 2.58, 3.58], [9.74, 1.32, 4.35], [7.62, 3.54, 5.46], [8.19, 8.43, 5.86], [8.22, 2.0, 9.69], [11.49, 0.27, 6.46], [3.93, 6.64, 7.05], [6.63, 1.8, 0.46], [3.66, 0.47, 0.29], [6.51, 5.63, 7.3], [10.73, 0.55, 1.85], [5.64, 6.76, 0.14], [6.55, 4.29, 10.12], [7.26, 0.65, 4.81], [3.14, 2.07, 5.7], [0.53, 10.73, 11.11], [3.35, 7.89, 10.11], [1.15, 9.19, 4.89], [5.25, 9.32, 1.01], [3.72, 4.96, 11.19], [9.03, 11.36, 11.29], [7.87, 9.61, 8.59], [9.66, 4.39, 4.0], [1.39, 1.94, 1.04], [10.21, 6.45, 10.72], [2.94, 7.26, 1.26], [3.7, 8.82, 5.35], [10.61, 9.28, 6.9], [6.31, 4.27, 1.18], [9.94, 6.9, 1.96], [0.95, 7.03, 6.62], [0.27, 2.78, 5.49], [4.69, 4.51, 5.3], [5.22, 1.66, 9.74], [4.0, 2.91, 1.24], [1.12, 0.61, 3.96], [10.66, 4.94, 6.35], [10.05, 9.11, 9.97], [0.68, 7.9, 9.09], [4.33, 3.75, 8.08], [6.29, 9.5, 3.67], [0.79, 3.83, 10.66], [6.43, 11.0, 10.78], [2.39, 5.27, 8.8], [11.04, 2.88, 8.41], [1.46, 4.94, 1.68], [2.46, 3.48, 3.56], [8.79, 4.59, 8.27], [7.65, 6.93, 9.67], [6.92, 7.05, 2.44], [8.04, 2.51, 2.73], [3.34, 10.14, 3.0], [5.58, 0.23, 2.24]]}}, "density": {"method": "The volume that VASP's r²SCAN gave after the learned potential's quench.", "known_error": "Against 31 measured amorphous metals it was 3% high on average, and its root-mean-square error in a change was 9%.", "g_per_cm3": 14.0}, "resistivity": {"method": "Calculated by the Kubo–Greenwood formula, in r²SCAN without spin, by our plane-wave PAW DFT code, at 500 eV on a shifted 3×3×3 mesh. The formula's delta function is broadened to a half-width of 0.1 eV at 1/e of its height. The conductivity is averaged over the axes. The structure is VASP's relaxed one, with no thermal motion, so the temperature enters only by the Fermi function. Spin–orbit coupling, localisation beyond the cell, and a real sample's impurities, voids and surfaces are left out.", "known_error": "It narrowly missed our bar on 93 measured amorphous metals with under 40% of Mn, Fe and Co. It was about 10% low on average, and the root-mean-square error of the logarithm was 26% (32% among films), against 53% for one constant. By a split made afterwards, the 71 that are based on transition metals give 21% against 28%, with 83% of clearly different pairs in the right order, where our bar is 85%. All ten that measure over 300 µΩ cm came out at 0.4 to 0.7 of that. Only one of the 93 held nitrogen, and none was a boride or phosphide of an early transition metal.", "cautions": ["Some of these results are doubtful; see the notes after them."], "at_300_k_microohm_cm": 197.0, "at_other_broadenings_microohm_cm": {"0.05 eV": 220.0, "0.2 eV": 183.0, "0.4 eV": 172.0}, "notes_on_the_results": {"cautions": ["In this cell, the program found no broadening at which the conductivity is level at 300 K.", "Among the checked alloys that were calculated at 100 to 200 µΩ cm, one constant did as well as this method (22%), so a small difference from another such alloy may not be real."]}}, "density_of_states": {"method": "Our sums over the same levels, in r²SCAN without spin, by our plane-wave PAW DFT code, each broadened by exp(−x²/s²) with s = 0.15 eV, and counting both spins.", "known_error": "It wasn't checked against measurements. A measured Sommerfeld coefficient is larger than the bare one, by the electrons' coupling to vibrations and spins.", "at_the_fermi_level_per_ev_and_atom": 0.5}, "run_times": ["r²SCAN ground state and Kubo–Greenwood sums in our DFT code (100 atoms): 165 s on 16 vCPUs (AMD EPYC)."]}